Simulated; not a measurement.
{"formula": "CaNbGe3", "space_group": "P6_3/mmc", "property": "relaxed structure and formation energy", "method": {"name": "r²SCAN", "program": "dft", "known_error": "On alloys and other crystals with few anions or none in our tests, it missed measured formation enthalpies by 0.05 eV per atom and volumes by 1.5% on average. Its competing phases and elements may have used any of our builds. Put on one zero, their energies agreed within 0.13 meV per atom in nine of ten, but about one magnetic run in fifty ended in another state."}, "notes": ["A learned potential took the relaxation's first steps, and DFT finished it. No distortion of lower symmetry was looked for, except any that an order of spins or orbitals brings, so the crystal may be unstable against one.", "The hull is built from a list of measured and predicted phases of these elements, in the same method. Most of those were relaxed by a learned potential and then loosely by DFT, which in a few left the potential's cell as it was.", "In our tests the cohesive energies of 22 transition metals missed by 0.4 eV per atom on average, and a compound carries its elements' errors in proportion.", "The states at the Fermi level are averaged over about 0.1 eV.", "The formation energy is relative to fcc Ca, bcc Nb and diamond Ge.", "Our list of phases has no other structure of this formula, so none was compared."], "structure": {"cell": {"a": 6.302, "c": 5.936}, "sites": [["Ca", "2c", "1/3", "2/3", 0.25], ["Nb", "2a", 0, 0, 0], ["Ge", "6h", 0.7998, 0.5996, 0.25]], "relaxed_in": "r²SCAN", "before_relaxation": {"source": "a calculated one from the Alexandria database", "space_group": "P6_3/mmc", "cell": {"a": 6.363, "c": 5.934}, "sites": [["Ca", "2c", "1/3", "2/3", 0.25], ["Nb", "2a", 0, 0, 0], ["Ge", "6h", 0.8003, 0.6006, 0.25]]}}, "values": {"formation_energy_eV_per_atom": -0.44, "energy_above_hull_meV_per_atom": 80, "cohesive_energy_eV_per_atom": 4.47, "band_gap_eV": 0.0, "states_at_fermi_level_per_eV_per_atom": 0.25, "unenhanced_sommerfeld_coefficient_mJ_per_K2_per_mol_of_atoms": 0.6, "density_g_per_cm3": 5.71, "volume_Å3_per_atom": 20.41, "magnetic_order": "none", "dimensions_of_bonding": 3, "is_polar": false, "nearest_neighbours_Å": {"Ge–Ge": 2.52, "Nb–Ge": 2.64, "Ca–Ge": 3.17}, "neighbours": {"Ca": "12 Ge (6 at 3.17 and 6 at 3.30 Å) [distorted anticuboctahedron]", "Nb": "6 Ge at 2.64 Å and 2 Nb at 2.97 Å", "Ge": "2 Ge at 2.52 Å, 2 Nb at 2.64 Å and 4 Ca (2 at 3.17 and 2 at 3.30 Å)"}, "shortest_distances_of_other_pairs_Å": {"Ca–Nb": 3.93}, "lowest_mixture_of_other_formulas": [{"formula": "CaGe2", "space_group": "R-3m", "share_of_atoms": 0.6, "formation_energy_eV_per_atom": -0.56, "structure_is_from": "the Materials Project"}, {"formula": "Nb5Ge3", "space_group": "I4/mcm", "share_of_atoms": 0.229, "formation_energy_eV_per_atom": -0.555, "structure_is_from": "Alexandria"}, {"formula": "NbGe2", "space_group": "P6_222", "share_of_atoms": 0.171, "formation_energy_eV_per_atom": -0.329, "structure_is_from": "the Materials Project"}], "energy_above_that_mixture_meV_per_atom": 80}, "notes_on_the_results": {"notes": ["No lower state came from starting with parallel or opposed spins.", "Its electrons could fill whole bands, but these overlap the next by at least 1.19 eV."]}, "run_times": {"relaxation_and_ground_state": ["The learned potential PET-MAD, first guess at the structure, which DFT may not use (10 atoms): 11 s on 4 vCPUs (Intel Xeon).", "r²SCAN single point, 6 runs (10 atoms): from 14 s (6×6×6 k-mesh, light settings) to 31 s (6×6×6 k-mesh, spin-polarised, light settings) on 4 vCPUs (Intel Xeon), summing to 2.4 min.", "r²SCAN single point, 4 runs (20 atoms, 108 k-points, spin-polarised, light settings): 6 to 17 s each on 16 vCPUs (AMD EPYC), summing to 51 s.", "r²SCAN relaxation, 2 runs (10 atoms): 8 s (252 k-points, 6 steps) and 8 s (576 k-points, 3 steps) on 16 vCPUs (AMD EPYC).", "r²SCAN single point with band energies (10 atoms, 7×7×7 k-mesh, bands at 120 k-points): 9 s on 16 vCPUs (AMD EPYC).", "Together these used 30 vCPU-minutes."]}}